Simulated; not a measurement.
{"formula": "K2UI2Br4", "space_group": "C2/m", "property": "orbital make-up of the electronic states", "method": {"name": "r²SCAN+U (U = 1 eV on uranium), with Löwdin's projections of the states", "program": "dft", "known_error": "We haven't tested it with a U on an f shell, and without a U another choice of orbitals often changes a share by 10 to 60% of itself, and typically moves a centre by 0.1 eV, or by 0.3 for an early metal's d and 0.7 for a metal's p."}, "notes": ["The DFT code projects the states on free atoms' orbitals, made orthogonal by Löwdin's method, and our own script averages over energy, so counts and shares are approximate.", "A shell's centre is the mean energy of the middle 80% of its filled states, over all its element's atoms, and its marks are the means around their 10% and 90% points. Its count includes its share of the bonds, so a formally empty shell has one too.", "Energies are from the valence-band top, and states are counted down to −12 eV, or −17 for K 3p, U 6d, I 5p and Br 4p. A shell may have gaps between its marks, so its centre is a mean and needn't be a level. Weight in a distant band can pull a mark far out, and the centre too.", "The U lowers the filled states of the shell that it acts on and raises the empty ones, so these figures depend on its size.", "In reality the 5f states of U are much changed by spin–orbit coupling and by correlation, which are left out, so their figures are only a rough guide.", "The shares of the highest filled and the lowest empty state are means over any states that are degenerate with them. Those within 0.3 eV can differ, since a flatter band nearby can outweigh that state.", "The rest of the states lies in shells that aren't named, such as most elements' outer s, or in no orbital, as between the atoms. Most metals' empty p shells aren't projected on, so their neighbours' counts and shares take in part of that weight.", "The d shell of U is wide enough to take in part of the neighbours' states, so its weight in the filled states can be too high.", "These states are calculated without spin–orbit coupling, which would split Br 4p and I 5p.", "The remaining notes are on the crystal's structure and ground state.", "The ground state's moments on uranium are the spins alone, without the orbital moments that spin–orbit coupling brings. The real moments on uranium, and their order, may be quite different, or they may vanish.", "In our tests on UO₂, CeO₂ and CeF₃, the gap in r²SCAN+U was about 1 to 3 eV too narrow (against the measured gaps in Chen and Kaltsoyannis, J. Phys. Chem. C 126, 11426, 2022; Lukens et al., Chemical Science, 2023; and Itoh et al., Journal of Luminescence, 2009).", "r²SCAN+U can choose the wrong magnetic order, or give one to a crystal that really has none."], "caution": "The crystal's structure or ground state is in some doubt; see the notes after the results.", "values": {"filled_shells": {"K 3p": {"electrons_per_atom": 6.0, "centre_eV": -12.98, "lower_mark_eV": -13.0, "upper_mark_eV": -12.9}, "U 6d": {"electrons_per_atom": 2.3, "centre_eV": null, "lower_mark_eV": null, "upper_mark_eV": -1.7}, "U 5f": {"electrons_per_atom": 2.8, "centre_eV": -0.68, "lower_mark_eV": -1.8, "upper_mark_eV": -0.1}, "I 5p": {"electrons_per_atom": 5.4, "centre_eV": -1.08, "lower_mark_eV": -2.2, "upper_mark_eV": -0.5}, "Br 4p": {"electrons_per_atom": 5.4, "centre_eV": -1.98, "lower_mark_eV": -2.9, "upper_mark_eV": -1.0}}, "shares_within_0.3_eV_of_the_valence_band_top_percent": {"U 5f": 65, "I 5p": 22, "Br 4p": 11, "the rest": 1}, "shares_within_0.3_eV_of_the_conduction_band_bottom_percent": {"U 5f": 84, "Br 4p": 10, "I 5p": 4, "the rest": 2}, "shares_of_the_highest_filled_state_percent": {"U 5f": 56, "I 5p": 28, "Br 4p": 15, "the rest": 1}, "shares_of_the_lowest_empty_state_percent": {"U 5f": 86, "Br 4p": 10, "I 5p": 2, "the rest": 2}}, "structure": {"cell": {"a": 13.919, "b": 7.798, "c": 8.028, "beta": 123.79}, "sites": [["K", "4i", 0.2484, 0, 0.792], ["U", "2a", 0, 0, 0], ["I", "4i", 0.2513, 0, 0.3528], ["Br", "8j", 0.0545, 0.2496, 0.8176]], "relaxed_in": "r²SCAN+U (U = 1 eV on uranium)", "starting_structure": "a calculated one from the Alexandria database"}, "ground_state": {"method": "r²SCAN+U", "program": "dft", "energy_above_hull_meV_per_atom": 15, "magnetic_order": "antiferromagnetic"}, "notes_on_the_results": {"notes": ["Part of U 6d lies far down, among the s bands, which pull its lower mark down to −13.4 eV, and can pull its centre too, which comes out at −3.69 eV, so neither is given as a value.", "The highest energy at which K 3p holds most of the states is −12.89 eV, and the next band begins 1.45 eV above that.", "The remaining notes are on the crystal's structure and ground state.", "An order of the f orbitals strains the crystal by up to 0.4% and shifts atoms by up to 0.02 Å, which is averaged out in the structure that is given.", "The electrons with a U may settle in several states, and this is the lowest that a search found in this cell."]}, "run_times": {"this_property": ["r²SCAN+U single point with density of states (18 atoms, 48 k-points, 360-point k-mesh for the density of states, spin-polarised): 3.5 min on 16 vCPUs (Intel Xeon)."]}}